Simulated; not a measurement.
{"fragment": "Mo(acac)3", "formula": "MoC15H21O6", "covered_by": "Zn*, 25 in the cell, or 14.3 a nm²", "abbreviations": {"acac": "acetylacetonate, C5H7O2"}, "face": "Mo(110)", "about": "Part of a network of reactions for the thermal atomic layer deposition of Mo on itself. The slab was cut from the crystal at rev-vdW-DF2's lattice (a = 3.149 Å), and is 6.7 Å thick, with its lowest 50% of atoms held. In rev-vdW-DF2's tests of this slab with Cl, CO and an adatom, a finer k-mesh than the energies' moved an energy of adsorption by up to 0.03 eV (1.5%), a wider cell (where the site was the same) by 0.02 eV (0.8%), and more held layers by 0.02 eV (0.9%), where the percentages are of those energies' mean size. ", "method": "Plane-wave PAW DFT in our DFT code. rev-vdW-DF2 made the structures and vibrations, from starts that learned potentials proposed, and r²SCAN+rVV10, optB88-vdW and RPBE are single points on those structures. optB88-vdW is close kin to rev-vdW-DF2, so their agreement shows little. RPBE has no dispersion, so it binds large fragments too weakly, to the slab and to each other. A star marks what is adsorbed. Energies are electronic, with no zero-point energy unless they say so. PET-MAD ran with D3 dispersion. The slab is Mo100, with its lowest 50 atoms held, in a cell of 1.75 nm² by 32.5 Å, with a dipole correction. Its k-mesh is 2×2 shifted for structures and 3×3 for energies, which are extrapolated from a Gaussian smearing of 0.2 eV. Each energy had a search for lower electronic states. rev-vdW-DF2's also tested for a magnet, and the other methods have spin only where it found one. In a bond or a structure the slab's atoms are marked (s) and the layer's (l), and z is from the slab's highest atom under the layer alone. Atoms count as bonded within 1.22 times the sum of their covalent radii plus 0.1 Å, and hollows of different stacking aren't told apart. Wavenumbers are with the slab held still, so by the reduced mass the stretch of a bond to one of its atoms is too low, by up to about half where that atom is much the lighter. The layer is held still too, so the stretch of a heavy atom's bond to one of its light atoms can be several times too low. The layer serves as the surface. Its atoms stay near their places in the lowest arrangement found in which all touch the slab, and none of the slab's moves by over about 1.8 Å. Each energy is taken against that layer alone. Whatever the equation names is added to the whole layer. Whether such a layer would form, or last at a process's temperature, isn't tested here.", "the_layer_alone_in_rev-vdW-DF2": {"copies_by_their_bonds": {"Zn to 4 Mo": 25}, "contacts_of_bonding_length_between_copies": {"Zn–Zn": 50}}, "known_errors": ["Against 9 binding energies of H, O and small molecules on Ru, Rh and Ir, derived from measurements, the mean absolute error was 0.33 eV (29% of the mean size) in rev-vdW-DF2, 0.49 (43%) in r²SCAN+rVV10, 0.33 (29%) in optB88-vdW and 0.29 (25%) in RPBE. In rev-vdW-DF2, all of them were too strong. RPBE's error is mostly that of NH₃ and two alkanes, which it binds too weakly or not at all. In rev-vdW-DF2, 7 differences between them of over 0.2 eV (0.61 on average) were 25% off, and 100% had the right sign. So rev-vdW-DF2 missed our pass mark (0.2 eV and 25%, with differences under 50% off and 85% right in sign). Trends between faces are barely tested. No measured case had a halogen, a precursor or a large ligand, or was on Mo or a compound.", "In all 26 whole reactions that were checked against tabulated enthalpies (of metal halides, carbonyls and RuO₄), all four methods put the way from the gaseous precursor to the film too far uphill, by a mean 1.6 to 1.9 eV a molecule (47% to 57% of the mean size). Their spread doesn't show this error, and how it's shared among the steps is unknown.", "That check is of clean faces. Among spectators only two values were checked, water's binding among O on Ru and CO's barrier to burning among O on Rh (with 0.44 of a layer, against the measured 0.5), and the mean absolute error was 0.18 eV (20% of the mean size) in rev-vdW-DF2, 0.33 (37%) in r²SCAN+rVV10, 0.18 (21%) in optB88-vdW and 0.27 (30%) in RPBE. These are too few for a pass.", "A lower arrangement may exist. A fragment that is no step's reactant has seldom had such a start.", "Of 161 random states and tops on covered faces, a search twice as long from another seed found one lower by over 0.1 eV for 29 (18%), by 1.12 eV at most, and only a higher one for 25. It found one for 1 of the 2 that had none.", "In 14 random cases with no spin in the narrower cells, VASP's r²SCAN+rVV10 gave the saddles' heights over their two ends within 0.008 eV of this program's on average (1.0% of their mean size), and 0.04 eV at worst."], "search": "The learned potential PET-MAD relaxed 112 starts, and then 96 changes to the lowest. The starts brought the free molecule down onto the layer, so a lower form may lie behind a barrier. Another learned potential relaxed the lowest again, with more starts. DFT relaxed 4 of the proposed structures.", "reaction": "Mo(acac)3(g) → Mo(acac)3*", "its_energy_eV": {"covered": {"rev-vdW-DF2": -0.64, "r²SCAN+rVV10": -0.79, "optB88-vdW": -0.9, "RPBE": 0.75, "range": "1.65 eV, 214% of their mean size (0.26 eV without RPBE)", "signs": "differ, but only by RPBE's"}, "clean": {"rev-vdW-DF2": -6.83, "r²SCAN+rVV10": -7.29, "optB88-vdW": -6.5, "RPBE": -1.99}}, "rise_from_the_clean_face_eV": {"rev-vdW-DF2": 6.19, "r²SCAN+rVV10": 6.5, "optB88-vdW": 5.6, "RPBE": 2.74, "range": "3.76 eV, 72% of their mean size (0.90 eV without RPBE)", "signs": "agree"}, "in_rev-vdW-DF2": {"bonded": "no bond to the slab", "bonded_on_the_clean_face": "Mo to 4 Mo; H to 1 Mo (×3); C to 2 Mo; O to 1 Mo (×5); C to 1 Mo (×5); C to 3 Mo (×2)", "bonds_to_the_slab_Å": "none, and the nearest contact is 2.64 Å", "own_bonds_Å": {"C2–C6": 1.5, "Mo1–O7": 2.05, "C6–O7": 1.29, "C6–C8": 1.4, "C8–C10": 1.4, "C10–C11": 1.5, "Mo1–O15": 2.05, "C10–O15": 1.29, "C16–C20": 1.5, "Mo1–O21": 2.03, "C20–O21": 1.3, "C20–C22": 1.4, "C22–C24": 1.41, "C24–C25": 1.5, "Mo1–O29": 2.04, "C24–O29": 1.29, "C30–C34": 1.5, "Mo1–O35": 2.03, "C34–O35": 1.3, "C34–C36": 1.4, "C36–C38": 1.41, "C38–C39": 1.5, "Mo1–O43": 2.05, "C38–O43": 1.29}, "bader_charge_e": 0.04, "bader_charges_e": {"Mo1": 2.16, "C2": 0.02, "C6": 0.73, "O7": -1.13, "C8": -0.05, "C10": 0.73, "C11": 0.02, "O15": -1.13, "C16": 0.01, "C20": 0.71, "O21": -1.14, "C22": -0.06, "C24": 0.72, "C25": 0.02, "O29": -1.13, "C30": 0.01, "C34": 0.71, "O35": -1.14, "C36": -0.06, "C38": 0.72, "C39": 0.01, "O43": -1.13}, "work_function_eV": {"the_layer_alone": 4.58, "with_it": 3.51}, "moment_of_the_cell_μB": 2.76, "wavenumbers_cm-1": "20 24 29 37 39 46 56 62 65 67 92 94 103 104 107 115 146 147 157 165 173 175 175 178 187 199 208 212 237 244 245 258 260 283 287 316 407 409 413 429 441 444 511 512 531 554 559 572 623 627 639 649 653 654 759 762 772 918 921 926 931 932 936 984 985 999 1000 1002 1006 1006 1007 1008 1010 1015 1015 1169 1172 1180 1265 1266 1268 1327 1334 1335 1344 1346 1348 1351 1351 1372 1395 1396 1406 1407 1416 1418 1421 1422 1423 1425 1427 1440 1472 1473 1496 1502 1504 1512 2915 2917 2928 2929 2950 2951 2964 2965 2992 2993 3002 3003 3025 3027 3040 3041 3049 3049 3098 3099 3112", "structure_Å": "Mo1 0.00 0.00 6.97; C2 -0.78 2.38 10.55; H3 -0.19 3.25 10.24; H4 -0.65 2.23 11.63; H5 -1.83 2.60 10.34; C6 -0.35 1.18 9.75; O7 -0.46 1.32 8.48; C8 0.12 0.02 10.39; H9 0.17 0.03 11.48; C10 0.52 -1.15 9.74; C11 1.00 -2.34 10.52; H12 2.02 -2.60 10.20; H13 0.37 -3.21 10.30; H14 1.00 -2.16 11.60; O15 0.52 -1.32 8.46; C16 -1.86 3.51 5.50; H17 -1.64 4.02 6.45; H18 -1.09 3.83 4.78; H19 -2.85 3.83 5.15; C20 -1.79 2.04 5.73; O21 -0.59 1.55 5.80; C22 -2.95 1.27 5.90; H23 -3.90 1.74 5.66; C24 -2.97 -0.05 6.38; C25 -4.23 -0.86 6.34; H26 -4.39 -1.37 7.30; H27 -5.10 -0.25 6.08; H28 -4.12 -1.65 5.57; O29 -1.94 -0.65 6.87; C30 1.80 -3.53 5.48; H31 1.59 -4.03 6.44; H32 2.79 -3.86 5.13; H33 1.02 -3.85 4.78; C34 1.75 -2.05 5.71; O35 0.55 -1.55 5.78; C36 2.92 -1.30 5.86; H37 3.86 -1.78 5.62; C38 2.96 0.03 6.33; C39 4.23 0.82 6.27; H40 4.12 1.62 5.52; H41 5.09 0.20 6.00; H42 4.41 1.32 7.24; O43 1.94 0.65 6.82"}, "notes": ["Mo(acac)3* is bound differently on the clean face (Mo to 4 Mo; H to 1 Mo (×3); C to 2 Mo; O to 1 Mo (×5); C to 1 Mo (×5); C to 3 Mo (×2)), so the two faces' values are of unlike states."], "run_times": ["a search for a fragment's layers with the learned potential PET-MAD (137 atoms): 2,254 s on 16 vCPUs (AMD EPYC).", "anneals by molecular dynamics, and relaxations with a learned potential, and not DFT (125 atoms): 164 s on one shared H100.", "relaxations with a learned potential, and not DFT, 2 runs (125 to 168 atoms): 1 to 34 s each on one shared H100.", "rev-vdW-DF2 relaxation of a slab in our DFT code (125 atoms): 340 s on 16 vCPUs (Intel Xeon).", "rev-vdW-DF2 single point on a slab in our DFT code, with a search for lower electronic states, 2 runs (125 atoms): 224 to 815 s each on 16 vCPUs (AMD EPYC, Intel Xeon).", "a search for a fragment's poses with the learned potential PET-MAD (168 atoms): 2,084 s on 16 vCPUs (Intel Xeon).", "a run of our DFT code that needed more memory, 13 runs (125 to 168 atoms): 283 to 1,184 s each on 16 vCPUs (AMD EPYC, Intel Xeon).", "rev-vdW-DF2 relaxation of a slab in our DFT code, 4 runs (168 atoms): 660 to 2,221 s each on 32 vCPUs (AMD EPYC, Intel Xeon).", "rev-vdW-DF2 single point on a slab in our DFT code, with a search for lower electronic states, 2 runs (125 to 168 atoms): 457 to 503 s each on 32 vCPUs (AMD EPYC).", "r²SCAN+rVV10 single point on a slab in our DFT code, with a search for lower electronic states (125 atoms): 1,298 s on 16 vCPUs (Intel Xeon).", "optB88-vdW single point on a slab in our DFT code, with a search for lower electronic states (125 atoms): 257 s on 16 vCPUs (Intel Xeon).", "RPBE single point on a slab in our DFT code, with a search for lower electronic states (125 atoms): 243 s on 16 vCPUs (Intel Xeon).", "rev-vdW-DF2 force constants of an adsorbate by finite differences in our DFT code, 8 runs (168 atoms): 1,728 to 3,938 s each on 32 vCPUs (AMD EPYC, Intel Xeon).", "r²SCAN+rVV10 single point on a slab in our DFT code, with a search for lower electronic states (168 atoms): 517 s on 32 vCPUs (AMD EPYC).", "optB88-vdW single point on a slab in our DFT code, with a search for lower electronic states (168 atoms): 464 s on 32 vCPUs (Intel Xeon).", "RPBE single point on a slab in our DFT code, with a search for lower electronic states (168 atoms): 315 s on 32 vCPUs (AMD EPYC)."]}